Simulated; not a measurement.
{"formula": "CeScBr6", "space_group": "P-31m", "property": "band gap", "method": {"name": "HSE06, without phonons or spin–orbit coupling", "program": "dft", "known_error": "We have no test on such magnets, and in our tests on 44 magnetic insulators of 3d metals HSE06 missed the measured gap by 0.7 eV on average."}, "notes": ["The least direct gap is taken within one spin.", "The remaining notes are on the crystal's structure and ground state.", "r²SCAN leaves the 4f electron of trivalent Ce at the Fermi level, which can make an insulator a metal. A partly filled 4f shell has several states in r²SCAN, and a calculation can end in one that is up to 0.1 eV per atom above the lowest.", "r²SCAN+rVV10 can choose the wrong magnetic order, or give one to a crystal that really has none."], "caution": "The crystal's structure or ground state is in some doubt; see the notes after the results.", "structure": {"cell": {"a": 6.683, "c": 7.201}, "sites": [["Ce", "1a", 0, 0, 0], ["Sc", "1b", 0, 0, 0.5], ["Br", "6k", 0.3185, 0, 0.2777]], "relaxed_in": "r²SCAN+rVV10", "starting_structure": "a calculated one from the Alexandria database"}, "values": {"band_gap_eV": 3.48, "gap_type": "indirect, but nearly direct", "valence_top_at": "Γ", "conduction_bottom_at": "K", "least_direct_gap_eV": 3.49, "least_direct_gap_at": "K"}, "ground_state": {"method": "r²SCAN+rVV10", "program": "dft", "energy_above_hull_meV_per_atom": 109, "band_gap_eV": 0.95, "magnetic_order": "ferromagnetic", "kind_of_order_is_decided_in_this_method": false}, "notes_on_the_results": {"notes": ["Both edges belong to the majority spin.", "The remaining notes are on the crystal's structure and ground state.", "The crystal's relaxation began in space group C2/m with 8 atoms in the primitive cell, and ended within 0.03 Å of the higher symmetry of space group P-31m.", "The magnetic order is undecided, since the lowest states are too close to rank with confidence."]}, "run_times": {"this_property": ["HSE06 single point with band energies (8 atoms, 3×3×3 k-mesh, bands at 7 k-points, spin-polarised): 3.1 min on 16 vCPUs (Intel Xeon)."]}}